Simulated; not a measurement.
{"formula": "ZrPd", "space_group": "Cmcm", "property": "relaxed structure and ground state", "method": {"name": "vdW-DF-cx", "program": "VASP 6.6.1", "in_general": "The crystal is relaxed with density functional theory in VASP, a plane-wave PAW code, using vdW-DF-cx, a nonlocal van der Waals functional, with spin. DFT starts from a learned potential's guess (PET-MAD or PET-OMat) where that lies near the starting structure, and from the starting structure too where the guess goes far. A few collinear magnetic orders are tried wherever a moment survives, and the relaxation keeps the starting symmetry unless such an order lowers it. All this is at 0 K, for perfectly ordered crystals, without zero-point energy, spin–orbit coupling or a Hubbard U. VASP gives the energies, forces and stresses, and our own optimiser moves the atoms and the cell, with the stress corrected for the finite cutoff."}, "values": {"volume_Å3_per_atom": 18.59, "density_g_per_cm3": 8.83, "formation_energy_eV_per_atom": -0.672, "band_gap_eV": 0.0, "magnetic_order": "none"}, "structure": {"cell": {"a": 3.324, "b": 10.308, "c": 4.341}, "sites": [["Zr", "4c", 0, 0.1418, 0.25], ["Pd", "4c", 0, 0.4117, 0.25]], "relaxed_in": "vdW-DF-cx", "starting_structure": "a calculated one from the Materials Project", "before_relaxation": {"space_group": "Cmcm", "cell": {"a": 3.377, "b": 10.417, "c": 4.333}, "sites": [["Zr", "4c", 0, 0.1408, 0.25], ["Pd", "4c", 0, 0.4108, 0.25]]}}, "notes_on_the_results": {"notes": ["Relaxed ZrPd: space group Cmcm, 4 atoms in the primitive cell, 18.59 Å³ per atom, 8.83 g/cm³", "Neighbours: Zr has 7 Pd (1 at 2.78, 4 at 2.79 and 2 at 2.90 Å) and 6 Zr (2 at 3.32 and 4 at 3.53 Å). Pd has 7 Zr (1 at 2.78, 4 at 2.79 and 2 at 2.90 Å) and 4 Pd (2 at 2.83 and 2 at 3.32 Å).", "Formation energy: −0.672 eV per atom, from hcp Zr (space group P6_3/mmc) and fcc Pd (space group Fm-3m).", "Magnetism: no moments. No lower state came from starting with parallel spins.", "Band gap (vdW-DF-cx): none, so it is a metal. The density of states at the Fermi level, averaged over about 0.1 eV, is 0.69 per eV per atom."]}, "run_times": {"this_calculation": ["VASP, vdW-DF-cx single point, 3 runs (4 atoms, light settings): from 23 s (72 k-points, spin-polarised) to 61 s (320 k-points, spin-polarised) on 16 vCPUs, summing to 2.3 min.", "The learned potential PET-OMat, finite-difference Hessian to precondition DFT's relaxation, 2 runs (4 atoms): 7 to 9 s each on 4 vCPUs (Intel Xeon).", "VASP, vdW-DF-cx relaxation, 2 runs (4 atoms): 7.4 min (1,536 k-points, 5 steps) and 17 min (240 k-points, 13 steps) on 16 vCPUs.", "VASP, vdW-DF-cx single point with band energies (4 atoms, 576 k-points, bands at 256 k-points): 72 s on 16 vCPUs (Intel Xeon).", "Together these used 7.4 vCPU-hours."]}}